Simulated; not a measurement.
{"formula": "RuAu5Zn6", "space_group": "Cmmm", "property": "electric field gradients and quadrupole couplings", "method": {"name": "r²SCAN", "program": "dft", "known_error": "These runs use's own PAW data, which differ from the ground state's."}, "notes": ["The gradients are for atoms at rest. Vzz is the tensor's principal value of largest size. A coupling is the size of eQVzz/h, for the isotope's tabulated quadrupole moment Q (Stone, IAEA, INDC(NDS)-0833, 2021). A site's number counts its element's sites in the structure's order.", "Spin–orbit coupling is left out, which can move the gradients at and beside Au. In our tests it moved some heavy elements' by next to nothing, and Bi's in Bi₂Se₃ by over half."], "caution": "Some of these results are doubtful; see the notes after them.", "structure": {"cell": {"a": 4.085, "b": 12.354, "c": 7.236}, "sites": [["Ru", "2a", 0, 0, 0], ["Au", "2d", 0, 0, 0.5], ["Au", "4i", 0, 0.3322, 0], ["Au", "4j", 0, 0.3298, 0.5], ["Zn", "4l", 0, 0.5, 0.2389], ["Zn", "8n", 0, 0.1592, 0.2436]], "relaxed_in": "r²SCAN", "starting_structure": "a calculated one from the Alexandria database"}, "values": {"sites": {"Ru": {"Vzz_1e21_V_per_m2": 3.56, "asymmetry": 0.82, "isotope": "101Ru", "quadrupole_coupling_size_MHz": 39.6, "highest_NQR_line_MHz": 10.8}, "Au1": {"Vzz_1e21_V_per_m2": 3.22, "asymmetry": 0.94, "Vzz_axis": "along c", "isotope": "197Au", "quadrupole_coupling_size_MHz": 42.5, "highest_NQR_line_MHz": 24.2}, "Au2": {"Vzz_1e21_V_per_m2": 16.0, "asymmetry": 0.27, "Vzz_axis": "along c", "isotope": "197Au", "quadrupole_coupling_size_MHz": 212, "highest_NQR_line_MHz": 107}, "Au3": {"Vzz_1e21_V_per_m2": 11.1, "asymmetry": 0.04, "Vzz_axis": "along c", "isotope": "197Au", "quadrupole_coupling_size_MHz": 146, "highest_NQR_line_MHz": 73.2}, "Zn1": {"Vzz_1e21_V_per_m2": 2.26, "asymmetry": 0.54, "isotope": "67Zn", "quadrupole_coupling_size_MHz": 6.66, "highest_NQR_line_MHz": 1.9}, "Zn2": {"Vzz_1e21_V_per_m2": -2.26, "asymmetry": 0.39, "isotope": "67Zn", "quadrupole_coupling_size_MHz": 6.67, "highest_NQR_line_MHz": 1.95}}}, "ground_state": {"method": "r²SCAN", "program": "dft", "energy_above_hull_meV_per_atom": 38, "magnetic_order": "none"}, "notes_on_the_results": {"notes": ["By Löwdin's projections in the DFT code, Au1's d orbitals hold 9.78 electrons, and dxy + dx²−y² − (dxz + dyz)/2 − dz² is −0.01, with z along the axis of Vzz; Au2's d orbitals hold 9.74 electrons, and dxy + dx²−y² − (dxz + dyz)/2 − dz² is −0.03, with z along the axis of Vzz; Au3's d orbitals hold 9.78 electrons, and dxy + dx²−y² − (dxz + dyz)/2 − dz² is −0.02, with z along the axis of Vzz. These counts move charge from anions to cations, so they compare only between sites with like neighbours, and to about 0.03 electron. A positive imbalance makes Vzz more positive, but uneven p orbitals, which aren't counted, often outweigh it.", "The gradient at Au1, Au2 and Au3 is less sure than the known error says. Those of linear gold(I) were 11 to 38% too small, and those of square-planar gold(III) up to 1.9 mm/s off, most of all where the measured one is near zero.", "At Ru, Zn1 and Zn2, a coarser mesh of k-points may change the gradient by up to a quarter, or by 0.04 × 10²¹ V/m² where it is small.", "Where the asymmetry is near 1, Vzz's sign and axis say little."]}, "run_times": {"this_property": ["r²SCAN single point with electric field gradients (12 atoms, 1,120 k-points): 1.7 min on 4 vCPUs (Intel Xeon).", "r²SCAN single point with electric field gradients on a coarser k-mesh as a check (12 atoms, 480 k-points): 57 s on 4 vCPUs (Intel Xeon).", "r²SCAN single point (12 atoms, 480 k-points): 59 s on 4 vCPUs (Intel Xeon).", "Together these used 15 vCPU-minutes."]}}